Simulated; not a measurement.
{"formula": "Ti2RhPd", "space_group": "P4/mmm", "property": "electric field gradients and quadrupole couplings", "method": {"name": "r²SCAN", "program": "our DFT code", "known_error": "In our tests on 74 crystals, none a known magnet or with a U, 83 quadrupole couplings lay typically 10% from the measured ones, but small ones can be far off, and in four salts with nearly degenerate d orbitals Fe's Mössbauer splittings were mostly 1.6 to 3 times too large."}, "notes": ["The gradients are for atoms at rest. Vzz is the tensor's principal value of largest size. A coupling is the size of eQVzz/h, for the isotope's tabulated quadrupole moment Q (Stone, IAEA, INDC(NDS)-0833, 2021).", "The gradient at Pd is what is left of large parts that cancel. In our repeats of gradients over 0.3 × 10²¹ V/m² that passed our other checks, our DFT code's and VASP's sizes differed by over a quarter at 3 of 36 sites of Pd and 12 of 55 of Pt.", "The gradients are those of the magnetic state, whose order, uneven filling of the orbitals or slight distortion can give a site a gradient or an asymmetry that the structure's symmetry forbids. Where it makes a site's atoms differ, the largest is given. An NQR line leaves out the hyperfine field of that order, which would split it.", "The remaining notes are on the crystal's structure and ground state.", "r²SCAN can give a metal moments that are too large, or that the real one lacks, and can choose the wrong order."], "caution": "Some of these results are doubtful; see the notes after them.", "values": {"sites": {"Ti": {"Vzz_1e21_V_per_m2": 0.03}, "Rh": {"Vzz_1e21_V_per_m2": 3.92, "asymmetry": 0.0}, "Pd": {"Vzz_1e21_V_per_m2": 0.36, "asymmetry": 0.0, "isotope": "105Pd", "quadrupole_coupling_size_MHz": 5.81, "highest_NQR_line_MHz": 1.74}}}, "structure": {"cell": {"a": 2.872, "c": 7.332}, "sites": [["Ti", "2g", 0, 0, 0.238], ["Rh", "1c", 0.5, 0.5, 0], ["Pd", "1d", 0.5, 0.5, 0.5]], "relaxed_in": "r²SCAN", "starting_structure": "a calculated one from the Alexandria database"}, "ground_state": {"method": "r²SCAN", "program": "our DFT code", "energy_above_hull_meV_per_atom": 30, "magnetic_order": "antiferromagnetic"}, "notes_on_the_results": {"notes": ["At Ti, a coarser mesh of k-points changes the gradient by 39%.", "At Rh and Pd, a coarser mesh of k-points may change the gradient by up to a quarter, or by 0.04 × 10²¹ V/m² where it is small.", "At Ti the asymmetry comes out as 0.00, with Vzz along c, and 49Ti's coupling and highest NQR line as 0.169 and 0.036 MHz. Only Vzz is given as a value, and it shows only that the gradient is near zero, since in a metal so small a one may be mostly the k-mesh's noise."]}, "run_times": {"this_property": ["Our DFT code, r²SCAN single point with electric field gradients, 2 runs (4 atoms, spin-polarised): 53 s (6,272 k-points) and 94 s (16,820 k-points) on 16 vCPUs (AMD EPYC)."]}}